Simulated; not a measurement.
{"formula": "Ba2Ir3Al9", "space_group": "C2/c", "property": "relaxed structure and formation energy", "method": {"name": "r²SCAN", "program": "dft", "known_error": "On alloys and other crystals with few anions or none in our tests, it missed measured formation enthalpies by 0.05 eV per atom and volumes by 1.5% on average. Its competing phases and elements may have used any of our builds. Put on one zero, their energies agreed within 0.13 meV per atom in nine of ten, but about one magnetic run in fifty ended in another state."}, "notes": ["A learned potential took the relaxation's first steps, and DFT finished it. No distortion of lower symmetry was looked for, except any that an order of spins or orbitals brings, so the crystal may be unstable against one.", "The values with spin–orbit coupling rest on a further run, with no atom moved. All the others leave it out.", "The hull is built from a list of measured and predicted phases of these elements, in the same method. Most of those were relaxed by a learned potential and then loosely by DFT, which in a few left the potential's cell as it was.", "In our tests the cohesive energies of 22 transition metals missed by 0.4 eV per atom on average, and a compound carries its elements' errors in proportion.", "The states at the Fermi level are averaged over about 0.1 eV.", "A label such as Ir1 counts that element's sites, in the structure's order.", "The formation energy is relative to bcc Ba, fcc Ir and fcc Al."], "structure": {"cell": {"a": 13.428, "b": 7.661, "c": 11.147, "beta": 114.31}, "sites": [["Ba", "8f", 0.1698, 0.0856, 0.248], ["Ir", "4c", 0.25, 0.25, 0], ["Ir", "8f", 0.0839, 0.2481, 0.5007], ["Al", "4e", 0, 0.3803, 0.25], ["Al", "8f", 0.0627, 0.088, 0.9354], ["Al", "8f", 0.0923, 0.4165, 0.0325], ["Al", "8f", 0.0984, 0.3153, 0.7484], ["Al", "8f", 0.2262, 0.4199, 0.443]], "relaxed_in": "r²SCAN", "before_relaxation": {"source": "a calculated one from the Alexandria database", "space_group": "C2/c", "cell": {"a": 13.498, "b": 7.701, "c": 11.172, "beta": 114.28}, "sites": [["Ba", "8f", 0.1695, 0.0848, 0.2483], ["Ir", "4c", 0.25, 0.25, 0], ["Ir", "8f", 0.0836, 0.2481, 0.5005], ["Al", "4e", 0, 0.379, 0.25], ["Al", "8f", 0.0621, 0.0884, 0.934], ["Al", "8f", 0.0939, 0.4168, 0.0368], ["Al", "8f", 0.0989, 0.3164, 0.7482], ["Al", "8f", 0.2257, 0.4197, 0.4408]]}}, "values": {"formation_energy_eV_per_atom": -0.609, "energy_above_hull_meV_per_atom": 76, "cohesive_energy_eV_per_atom": 4.74, "band_gap_eV": 0.0, "states_at_fermi_level_per_eV_per_atom": 0.34, "unenhanced_sommerfeld_coefficient_mJ_per_K2_per_mol_of_atoms": 0.81, "density_g_per_cm3": 6.95, "volume_Å3_per_atom": 18.66, "magnetic_order": "none", "formation_energy_with_spin_orbit_eV_per_atom": -0.606, "band_gap_with_spin_orbit_eV": 0.0, "states_at_fermi_level_with_spin_orbit_per_eV_per_atom": 0.35, "dimensions_of_bonding": 3, "is_polar": false, "nearest_neighbours_Å": {"Ir–Al": 2.58, "Al–Al": 2.61, "Ba–Al": 3.14}, "neighbours": {"Ba": "11 Al at 3.14 to 3.38 Å and 6 Ir at 3.57 to 3.67 Å", "Ir1": "8 Al at 2.59 to 2.75 Å", "Ir2": "8 Al at 2.58 to 2.74 Å and 4 Ba at 3.57 to 3.67 Å", "Al1": "8 Al at 2.68 to 3.26 Å, 2 Ir at 2.74 Å and 2 Ba at 3.22 Å", "Al2 and Al5": "3 Ir at 2.59 to 2.69 Å, 5 Al at 2.70 to 2.95 Å and 3 Ba at 3.14 to 3.27 Å", "Al3": "3 Ir (1 at 2.58, 1 at 2.59 and 1 at 2.62 Å), 8 Al (3 at 2.61 to 2.70 and 5 at 3.14 to 3.29 Å) and 2 Ba at 3.35 and 3.38 Å", "Al4": "8 Al at 2.66 to 3.29 Å, 2 Ir at 2.74 and 2.75 Å and 2 Ba at 3.19 and 3.22 Å"}, "lowest_mixture_of_other_formulas": [{"formula": "BaIr2Al5", "space_group": "Immm", "share_of_atoms": 0.745, "formation_energy_eV_per_atom": -0.744, "structure_is_from": "Alexandria"}, {"formula": "BaIr2Al9", "space_group": "P6/mmm", "share_of_atoms": 0.168, "formation_energy_eV_per_atom": -0.625, "structure_is_by_analogy": true}, {"formula": "Ba7Al10", "space_group": "R-3m", "share_of_atoms": 0.087, "formation_energy_eV_per_atom": -0.299, "structure_is_from": "the Materials Project"}], "energy_above_that_mixture_meV_per_atom": 76}, "notes_on_the_results": {"notes": ["Another structure of this formula, one built by analogy with a form of Ca₂Ir₃Al₉, in space group Cmcm, lies 28 meV per atom below the crystal. That structure has a formation energy of −0.637 eV per atom and 18.6 Å³ per atom, and is listed with 28 atoms in its primitive cell. On its own mesh of k-points, that structure's gap is zero in r²SCAN.", "No lower state came from starting with parallel or opposed spins."]}, "run_times": {"relaxation_and_ground_state": ["The learned potential PET-MAD, first guess at the structure, which DFT may not use (28 atoms): 13 s on 4 vCPUs (Intel Xeon).", "r²SCAN single point, 11 runs: from 12 s (28 atoms, 72 k-points, light settings) to 45 s (28 atoms, 72 k-points, spin-polarised, light settings) on 16 vCPUs, summing to 4.7 min.", "r²SCAN relaxation (28 atoms, 75 k-points, 6 steps): 28 s on 16 vCPUs (Intel Xeon).", "r²SCAN single point with band energies (28 atoms, 98 k-points, bands at 141 k-points): 61 s on 16 vCPUs (Intel Xeon).", "r²SCAN single point with density of states (28 atoms, 48 k-points, 384-point k-mesh for the density of states): 18 s on 16 vCPUs (Intel Xeon).", "r²SCAN+SOC single point with density of states (28 atoms, 48 k-points, 384-point k-mesh for the density of states): 87 s on 16 vCPUs (Intel Xeon).", "Together these used 2.1 vCPU-hours."]}}